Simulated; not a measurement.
{"material": "amorphous SiO₂/largely crystalline HfO₂ with an oxide layer of Nb, at 10.9×10¹⁴ cations/cm²", "family": "thinner and thicker dipole layers between amorphous silica and largely crystalline hafnia", "design": {"dopant": "Nb", "codopant": null, "share": 50, "cations": 12}, "added_cations_1e14_per_cm2": {"Nb": 10.88}, "method": "Learned potentials made this structure. NEP89 quenched the two films, and PET-MAD relaxed them, and then, with every mass set to 25 u, melted the middle of the stack at 5000 K, held it at 3200 K for 4.5 ps, cooled it to 1400 K in 9 ps and then to 100 K, and relaxed it. r²SCAN at 500 eV (PAW, Γ point, dipole correction) then relaxed it for up to 12 steps, towards 0.12 eV/Å. Atoms tagged 0 stayed where the potentials put them, and those tagged 2 moved as one body. The undoped stacks' and crystalline oxides' values were calculated beforehand in the DFT code, with the same PAW files. A threshold shift is the vacuum step of a blank, which is the same stack with a layer of HfO₂, less this stack's. The blank's layer has as many cations as this one. What HSE06 adds to the blank is taken from a blank with eight. No cell was tested for whether bonds still join the silica to the hafnia.", "check_against_measurements": "At this dose the method failed its check. With La, Al and Y, mean shifts from the blank were 0.37 V off, where predicting no shift gives 0.29, though the three came out in the measured order. From the stack with no layer, which wasn't the check's zero, they were 0.20 V off. The measured values were interpolated or scaled from other doses, and the other elements and quantities are unchecked at this one. No measured shift was compared for Nb.", "limits": "There is no silicon channel, gate metal or fixed charge, and the layer was put at the interface by hand. The potentials have no explicit long-range electrostatics. PET-MAD's energies favour large dipoles more than r²SCAN's do, so it probably exaggerates differences between layers. The slab's free faces can set its gap. The melt's height is fixed by an assumed volume for each oxide, which the added thickness mostly repeats.", "note": "This is one small glass. Its step scatters from glass to glass by 0.6 to 1.2 V, depending on the layer, so only the mean of many is a prediction. A state's shares are as the DFT code divides it among the atoms, and another division would give other shares.", "zero_of_the_shifts": "The blank only adds HfO₂ to HfO₂, which should shift nothing, yet its vacuum step lies 0.41 ± 0.05 V from that of the stack with no layer, for an unknown cause. So the zero of these shifts is unsure by about that much, and those from the blank were mostly more negative than the measured ones.", "threshold_shift_of_all_cells_V": {"mean": -0.447, "standard_error": 0.063, "cells": 127, "mean_from_the_stack_with_no_layer": -0.03}, "r2SCAN": {"vacuum_step_hafnia_less_silica_eV": -0.417, "slab_gap_eV": 2.556, "highest_filled_state_shares": {"O": 0.96, "Si": 0.0, "Hf": 0.04, "Nb": 0.0}, "lowest_empty_state_shares": {"O": 0.3, "Si": 0.0, "Hf": 0.03, "Nb": 0.67}, "threshold_shift_V": -0.695, "largest_force_left_eV_per_angstrom": 0.097, "dopants": {"Nb": {"effective_coordination_number": 4.9, "oxygen_bond_angstrom": 1.929, "share_of_its_oxygens_on_Si": 0.2, "share_of_its_oxygens_on_Hf": 0.48}}, "Si_O_Si_bridges": 43, "oxygens_on_one_Si": 10, "O_O_bonds": 0}, "structure_from_the_learned_potentials": {"cell_angstrom": [10.5, 10.5, 32.0], "elements": "O O O Si O Si Si Si O O O O O O Si O Si Si O O O O O O Si O Si O O Si Si Si O Si O O O Si Si O O O O O O O O Si O O O Si O Si O O O O O O Si O Si O Si O Si O Si O Si O O O O O O O Hf O O O O O O Hf Hf Hf O Hf O Hf O O Hf O O O O O O O O O O Hf O O Hf O O O O Hf O Hf Hf O O O O Hf O Hf O O Hf O O O Hf Hf O O Hf Hf Hf Hf O Hf Hf O O Hf O Nb O O Nb O O Nb O O O Nb Nb O O O Nb O O O O O O O O Nb O O O Nb Nb O Nb O O Nb O O O Nb O O", "tags": "101000111111111001111000110001010101111100111011101011100000001001110000112112112122122211111222121211211222112211112222212112211111212222212221111111111111111111111111111111111111111111", "positions_angstrom": [[4.007, 6.179, 10.756], [4.009, 0.845, 6.06], [3.405, 1.024, 13.253], [4.506, 9.771, 6.175], [3.148, 3.468, 6.528], [2.521, 4.906, 7.124], [3.271, 4.933, 10.064], [9.191, 2.968, 9.537], [1.083, 10.483, 12.345], [8.793, 6.109, 11.393], [9.636, 2.425, 13.347], [5.809, 10.411, 12.755], [1.738, 4.774, 10.484], [9.183, 10.469, 13.639], [7.73, 4.86, 11.292], [4.399, 2.02, 8.42], [7.486, 9.611, 6.366], [4.228, 2.045, 10.048], [0.727, 9.297, 14.712], [3.02, 1.08, 10.646], [7.956, 0.777, 11.542], [7.993, 0.663, 6.225], [10.472, 0.589, 6.61], [8.596, 8.468, 5.952], [6.39, 0.359, 11.272], [5.969, 7.392, 11.917], [9.773, 7.464, 6.508], [3.448, 8.718, 5.464], [9.188, 4.302, 8.638], [2.275, 1.106, 12.118], [3.411, 1.947, 7.123], [5.791, 6.963, 13.476], [0.634, 7.739, 5.619], [6.646, 3.512, 13.943], [2.069, 1.305, 7.781], [1.691, 2.627, 12.283], [9.986, 8.188, 12.754], [8.53, 1.298, 12.999], [9.625, 7.499, 11.339], [8.185, 3.415, 10.712], [2.666, 6.396, 6.416], [0.243, 10.16, 9.005], [8.873, 8.592, 10.322], [3.985, 3.564, 10.507], [10.495, 9.792, 17.553], [9.349, 5.873, 6.435], [6.012, 9.769, 10.146], [0.032, 9.627, 13.297], [0.532, 7.65, 10.458], [8.902, 1.745, 8.504], [5.056, 8.045, 14.381], [9.834, 4.478, 7.149], [6.511, 5.356, 10.364], [0.899, 3.704, 11.331], [0.107, 2.748, 10.281], [1.863, 9.152, 7.304], [10.144, 7.732, 8.085], [6.03, 9.548, 5.594], [9.42, 3.087, 6.344], [0.948, 4.583, 7.298], [9.185, 1.55, 6.903], [3.348, 5.159, 8.481], [5.542, 6.637, 10.532], [7.209, 9.273, 7.929], [2.166, 7.961, 6.19], [5.619, 1.69, 10.781], [10.242, 8.65, 9.395], [4.934, 5.58, 13.599], [1.078, 0.036, 7.665], [4.611, 9.432, 7.773], [5.838, 8.989, 8.727], [5.655, 7.423, 9.116], [3.813, 6.1, 16.067], [0.357, 3.878, 22.776], [1.576, 4.311, 26.484], [6.493, 0.754, 15.634], [5.296, 0.99, 18.347], [4.015, 0.802, 26.534], [9.948, 5.684, 18.781], [5.835, 3.874, 18.996], [1.612, 2.564, 24.527], [9.462, 3.876, 19.848], [1.575, 0.811, 26.48], [6.828, 7.805, 26.484], [0.23, 0.876, 22.69], [5.453, 4.305, 25.01], [0.205, 4.308, 25.008], [8.121, 6.054, 26.108], [7.85, 2.113, 17.777], [6.482, 2.658, 22.255], [2.38, 6.939, 19.747], [4.097, 7.632, 20.315], [1.018, 4.731, 17.712], [4.018, 4.304, 26.534], [5.453, 0.803, 25.011], [9.266, 0.807, 26.536], [8.457, 9.664, 21.581], [1.614, 9.556, 24.526], [2.322, 8.147, 16.477], [9.269, 4.306, 26.534], [0.203, 8.118, 22.801], [8.338, 6.454, 22.167], [9.584, 2.559, 24.718], [10.013, 1.174, 19.967], [8.744, 7.315, 19.228], [8.119, 9.554, 26.11], [9.589, 9.559, 24.72], [4.336, 2.554, 24.721], [4.616, 9.748, 22.543], [3.046, 8.531, 21.896], [6.863, 6.056, 24.525], [9.587, 6.056, 24.715], [7.274, 4.378, 21.079], [4.359, 8.413, 16.169], [4.769, 2.278, 20.85], [9.334, 4.605, 21.721], [8.118, 2.556, 26.111], [4.338, 9.553, 24.718], [6.864, 9.55, 24.527], [6.828, 4.308, 26.481], [1.577, 7.804, 26.478], [6.918, 7.962, 18.538], [1.614, 6.052, 24.522], [9.487, 7.887, 21.194], [5.439, 7.846, 22.814], [4.338, 6.054, 24.718], [0.202, 0.809, 25.011], [8.355, 4.867, 17.803], [5.784, 0.836, 22.868], [5.587, 4.332, 22.92], [1.456, 9.64, 22.298], [1.775, 2.316, 22.428], [9.269, 7.804, 26.531], [5.926, 9.186, 17.123], [0.205, 7.805, 25.006], [5.456, 7.803, 25.011], [2.869, 6.053, 26.106], [2.868, 2.555, 26.109], [4.018, 7.803, 26.535], [6.344, 6.109, 22.131], [2.869, 9.552, 26.108], [6.861, 2.554, 24.528], [6.825, 0.804, 26.481], [2.535, 6.508, 17.872], [0.491, 9.227, 20.441], [1.984, 3.157, 17.337], [7.834, 9.783, 18.506], [3.501, 3.285, 16.166], [0.369, 8.431, 16.378], [4.55, 5.674, 20.903], [0.562, 7.106, 17.825], [5.057, 0.855, 14.23], [4.763, 9.785, 20.506], [7.031, 4.284, 15.311], [7.278, 6.747, 14.159], [7.616, 3.494, 19.016], [0.23, 3.773, 14.205], [2.047, 0.916, 20.679], [6.242, 7.374, 20.318], [2.098, 4.724, 14.219], [3.784, 4.672, 14.871], [3.343, 4.728, 18.447], [4.123, 10.292, 15.405], [5.076, 3.012, 14.122], [6.834, 6.731, 16.93], [3.018, 0.573, 22.878], [7.205, 1.994, 13.662], [7.18, 4.447, 12.75], [2.74, 10.176, 18.636], [4.028, 4.037, 20.038], [4.367, 7.588, 18.256], [0.138, 4.592, 12.426], [10.41, 6.045, 20.72], [7.968, 5.959, 15.708], [8.862, 0.957, 21.327], [3.217, 2.423, 18.788], [3.933, 0.892, 19.673], [9.64, 4.892, 15.106], [0.971, 1.733, 18.014], [0.941, 0.12, 19.053], [0.996, 2.821, 15.657], [7.364, 1.752, 20.409], [8.533, 2.542, 22.418], [6.819, 0.483, 17.456], [2.611, 3.666, 21.22], [9.333, 7.437, 15.92]]}, "structure_after_r2SCAN": {"cell_angstrom": [10.5, 10.5, 32.0], "elements": "O O O Si O Si Si Si O O O O O O Si O Si Si O O O O O O Si O Si O O Si Si Si O Si O O O Si Si O O O O O O O O Si O O O Si O Si O O O O O O Si O Si O Si O Si O Si O Si O O O O O O O Hf O O O O O O Hf Hf Hf O Hf O Hf O O Hf O O O O O O O O O O Hf O O Hf O O O O Hf O Hf Hf O O O O Hf O Hf O O Hf O O O Hf Hf O O Hf Hf Hf Hf O Hf Hf O O Hf O Nb O O Nb O O Nb O O O Nb Nb O O O Nb O O O O O O O O Nb O O O Nb Nb O Nb O O Nb O O O Nb O O", "tags": "101000111111111001111000110001010101111100111011101011100000001001110000112112112122122211111222121211211222112211112222212112211111212222212221111111111111111111111111111111111111111111", "positions_angstrom": [[3.992, 6.17, 10.742], [4.009, 0.845, 6.06], [3.335, 0.962, 13.231], [4.506, 9.771, 6.175], [3.148, 3.468, 6.528], [2.521, 4.906, 7.124], [3.249, 4.924, 10.064], [9.185, 2.968, 9.534], [1.008, 10.467, 12.331], [8.756, 6.095, 11.385], [9.611, 2.38, 13.305], [5.762, 10.369, 12.768], [1.719, 4.781, 10.499], [9.108, 10.434, 13.636], [7.698, 4.838, 11.289], [4.399, 2.02, 8.42], [7.486, 9.611, 6.366], [4.188, 2.026, 10.05], [0.637, 9.272, 14.725], [2.967, 1.062, 10.62], [7.904, 0.759, 11.536], [7.993, 0.663, 6.225], [10.472, 0.589, 6.61], [8.596, 8.468, 5.952], [6.337, 0.337, 11.295], [5.944, 7.352, 11.922], [9.773, 7.464, 6.508], [3.448, 8.718, 5.464], [9.188, 4.302, 8.638], [2.216, 1.075, 12.096], [3.411, 1.947, 7.123], [5.719, 6.901, 13.475], [0.634, 7.739, 5.619], [6.567, 3.468, 13.92], [2.069, 1.305, 7.781], [1.665, 2.608, 12.269], [9.938, 8.167, 12.745], [8.483, 1.274, 12.993], [9.588, 7.486, 11.329], [8.17, 3.402, 10.701], [2.666, 6.396, 6.416], [0.243, 10.16, 9.005], [8.849, 8.586, 10.307], [3.945, 3.547, 10.506], [10.382, 9.667, 17.578], [9.349, 5.873, 6.435], [5.978, 9.765, 10.145], [-0.031, 9.608, 13.301], [0.503, 7.638, 10.457], [8.902, 1.745, 8.504], [4.952, 7.987, 14.353], [9.834, 4.478, 7.149], [6.488, 5.332, 10.344], [0.878, 3.7, 11.337], [0.103, 2.752, 10.265], [1.863, 9.152, 7.304], [10.144, 7.732, 8.085], [6.03, 9.548, 5.594], [9.42, 3.087, 6.344], [0.948, 4.583, 7.298], [9.185, 1.55, 6.903], [3.348, 5.159, 8.481], [5.53, 6.619, 10.524], [7.209, 9.273, 7.929], [2.166, 7.961, 6.19], [5.562, 1.668, 10.809], [10.228, 8.65, 9.398], [4.864, 5.517, 13.573], [1.078, 0.036, 7.665], [4.611, 9.432, 7.773], [5.838, 8.989, 8.727], [5.655, 7.423, 9.116], [3.76, 6.034, 16.063], [0.223, 3.782, 22.76], [1.425, 4.216, 26.493], [6.362, 0.727, 15.637], [5.143, 0.846, 18.352], [3.864, 0.707, 26.543], [9.849, 5.607, 18.786], [5.722, 3.797, 19.024], [1.46, 2.469, 24.536], [9.326, 3.806, 19.858], [1.424, 0.716, 26.489], [6.676, 7.71, 26.494], [0.096, 0.785, 22.679], [5.301, 4.21, 25.02], [0.053, 4.213, 25.017], [7.969, 5.959, 26.117], [7.704, 2.037, 17.783], [6.359, 2.563, 22.272], [2.286, 6.792, 19.741], [3.976, 7.539, 20.326], [0.91, 4.61, 17.746], [3.866, 4.209, 26.544], [5.301, 0.708, 25.021], [9.114, 0.712, 26.545], [8.315, 9.582, 21.575], [1.462, 9.461, 24.535], [2.234, 8.074, 16.464], [9.117, 4.211, 26.543], [0.05, 8.026, 22.806], [8.201, 6.381, 22.167], [9.432, 2.464, 24.727], [9.914, 1.127, 19.974], [8.622, 7.235, 19.213], [7.968, 9.459, 26.119], [9.438, 9.464, 24.73], [4.184, 2.459, 24.73], [4.477, 9.658, 22.565], [2.906, 8.467, 21.866], [6.711, 5.961, 24.534], [9.436, 5.961, 24.724], [7.157, 4.297, 21.094], [4.275, 8.35, 16.146], [4.645, 2.212, 20.846], [9.203, 4.54, 21.725], [7.966, 2.461, 26.12], [4.186, 9.458, 24.727], [6.712, 9.455, 24.536], [6.676, 4.213, 26.49], [1.426, 7.71, 26.487], [6.8, 7.889, 18.555], [1.462, 5.958, 24.531], [9.348, 7.809, 21.203], [5.277, 7.746, 22.811], [4.186, 5.959, 24.727], [0.05, 0.714, 25.02], [8.267, 4.786, 17.795], [5.629, 0.757, 22.869], [5.458, 4.23, 22.926], [1.309, 9.54, 22.316], [1.625, 2.233, 22.436], [9.118, 7.709, 26.54], [5.91, 9.084, 17.02], [0.053, 7.71, 25.015], [5.304, 7.708, 25.02], [2.717, 5.958, 26.116], [2.716, 2.46, 26.118], [3.866, 7.708, 26.544], [6.209, 6.016, 22.155], [2.717, 9.457, 26.118], [6.71, 2.459, 24.537], [6.673, 0.71, 26.49], [2.455, 6.426, 17.861], [0.355, 9.147, 20.448], [1.91, 3.069, 17.332], [7.657, 9.736, 18.597], [3.423, 3.206, 16.137], [0.288, 8.345, 16.366], [4.429, 5.582, 20.923], [0.483, 7.004, 17.801], [4.973, 0.795, 14.243], [4.649, 9.715, 20.526], [6.924, 4.228, 15.299], [7.189, 6.688, 14.182], [7.504, 3.416, 19.022], [0.168, 3.731, 14.212], [1.922, 0.858, 20.668], [6.118, 7.279, 20.323], [2.021, 4.69, 14.24], [3.72, 4.61, 14.868], [3.252, 4.625, 18.399], [4.016, 10.233, 15.4], [5.0, 2.956, 14.092], [6.722, 6.625, 16.956], [2.87, 0.479, 22.881], [7.17, 1.968, 13.672], [7.125, 4.404, 12.732], [2.611, 10.081, 18.663], [3.901, 3.963, 20.032], [4.266, 7.568, 18.264], [0.092, 4.569, 12.427], [10.282, 5.97, 20.728], [7.874, 5.888, 15.736], [8.736, 0.871, 21.314], [3.117, 2.327, 18.777], [3.798, 0.803, 19.719], [9.553, 4.817, 15.118], [0.888, 1.623, 17.967], [0.818, 0.042, 19.062], [0.929, 2.75, 15.631], [7.241, 1.683, 20.405], [8.404, 2.441, 22.427], [6.684, 0.402, 17.478], [2.475, 3.565, 21.186], [9.242, 7.345, 15.929]]}, "run_times": ["melt and quench of 2 cells with the learned potential PET-MAD, 64 runs (186 atoms): 3,165 to 6,610 s each on 4 vCPUs (AMD EPYC, Intel Xeon).", "r²SCAN relaxation, 128 runs (186 atoms): 113 to 1,153 s each on 16 vCPUs (AMD EPYC, Intel Xeon).", "HSE06 single point, 4 runs (186 atoms): 591 to 1,228 s each on 16 vCPUs (AMD EPYC, Intel Xeon)."]}